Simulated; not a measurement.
{"material": "amorphous B₀.₅Ti₀.₅O₁.₀₇N₀.₄₆ on SiGe₃", "family": "amorphous insulators on silicon, germanium and other cubic channels", "design": {"channel": "SiGe3", "host": "B", "guest": "Ti", "share": 0.5, "nitrogen": 0.3}, "what": "one cell of amorphous B₀.₅Ti₀.₅O₁.₀₇N₀.₄₆", "formula": "Ti24B24N22O51", "method": "Quenched from the melt with the learned potential PET-MAD, which also gave the vibrations, and relaxed with its cell in r²SCAN (our DFT code). The gap with vibrations is from one snapshot, so its difference from the gap at rest is noisy. A gap is at Γ. It passes over one filled level for every 20 anions, and up to as many empty ones that are spread over fewer than ten atoms. The optical permittivity is from r²SCAN in VASP.", "check_against_measurements": {"summary": "This method failed its check, against internal photoemission from one group on 12 channels and photoemission from seven groups on silicon. Between channels, a change in the insulator's conduction edge over the channel's valence edge was 0.68 eV off (root mean square), where 0.5 was allowed and predicting no change gives 0.70. A change of insulator was 0.69 eV off for electrons, against 0.64, and 0.87 for holes, against 0.92. Without silica, both were about twice as far off as predicting no change. Against internal photoemission, the conduction edges of insulators other than silica lay 0.5 eV too low on silicon, on average, and 0.5 eV too high on germanium. Barriers for holes were 0.7 eV too high on average, and Al₂O₃'s and HfO₂'s on silicon 0.9 to 2.3 eV too high. Nine of the alloy channels weren't compared, SiGe among them. The channel's gap, which the barrier for electrons subtracts, is unchecked, as are the density, the permittivity and the bonds.", "properties": {}}, "caveats": ["By our own rule, a cell is partly crystallised if its cations' strongest Bragg peak is over half a perfect crystal's. Glassy ones have 0.15 to 0.4 of it, and some lie between.", "The hybrid's gaps of these glasses can miss those of real films by about 2 eV either way. Silica's is 9.9 eV against a measured 8.9 (Afanas'ev and Stesmans, 2000)."], "quench_ps": 14.4, "partly_crystallised": false, "density_g_cm3": 2.818, "optical_permittivity_zz": 4.421, "gap_ev": {"r2scan": 2.516, "hse06": 3.549, "dielectric_dependent_pbe0": 4.103, "dielectric_dependent_pbe0_with_vibrations": 3.859}, "cations": {"B": {"anions_around": 3.083, "median_bond_angstrom": 1.413}, "Ti": {"anions_around": 5.375, "median_bond_angstrom": 1.94}}, "largest_force_left_ev_angstrom": 0.048, "structure_from_learned_potential": {"lattice_angstrom": [[11.465, 0.0, 0.0], [0.0, 11.465, 0.0], [0.0, 0.0, 11.465]], "sites_fractional": [["B", 0.2491, 0.2588, 0.7541], ["B", 0.3719, 0.9663, 0.4895], ["N", 0.0176, 0.4974, 0.5908], ["B", 0.9043, 0.0355, 0.7093], ["N", 0.912, 0.9575, 0.6074], ["N", 0.1814, 0.3157, 0.6703], ["N", 0.0065, 0.7629, 0.5955], ["Ti", 0.926, 0.768, 0.3154], ["Ti", 0.0024, 0.4901, 0.2654], ["O", 0.7442, 0.9217, 0.4771], ["Ti", 0.866, 0.3179, 0.421], ["N", 0.8952, 0.1615, 0.7215], ["B", 0.6304, 0.1863, 0.8391], ["N", 0.6529, 0.3092, 0.8173], ["N", 0.8187, 0.7288, 0.1853], ["O", 0.2403, 0.8366, 0.2112], ["B", 0.3748, 0.5078, 0.8969], ["Ti", 0.523, 0.9478, 0.9167], ["O", 0.8682, 0.8018, 0.9864], ["Ti", 0.2349, 0.1059, 0.9908], ["O", 0.166, 0.4216, 0.229], ["O", 0.2987, 0.0562, 0.4246], ["O", 0.3538, 0.0601, 0.8786], ["O", 0.232, 0.6169, 0.2283], ["Ti", 0.5052, 0.556, 0.5788], ["Ti", 0.7306, 0.5663, 0.4238], ["N", 0.8987, 0.2886, 0.9862], ["O", 0.6839, 0.0597, 0.3104], ["B", 0.2589, 0.4966, 0.2332], ["O", 0.8714, 0.0124, 0.0754], ["O", 0.3727, 0.4632, 0.2484], ["B", 0.3119, 0.5293, 0.4928], ["B", 0.9068, 0.8265, 0.6327], ["O", 0.6928, 0.6566, 0.7932], ["O", 0.8474, 0.5643, 0.9478], ["B", 0.4103, 0.1348, 0.8059], ["O", 0.8448, 0.4703, 0.3679], ["N", 0.0044, 0.8279, 0.1571], ["Ti", 0.0691, 0.6311, 0.5109], ["Ti", 0.9596, 0.4729, 0.0134], ["O", 0.1228, 0.0536, 0.5284], ["O", 0.4915, 0.901, 0.7678], ["O", 0.9031, 0.9776, 0.8158], ["B", 0.709, 0.6679, 0.1729], ["N", 0.9529, 0.9125, 0.3967], ["B", 0.7679, 0.1273, 0.3552], ["O", 0.4463, 0.6968, 0.2229], ["Ti", 0.4814, 0.6999, 0.0659], ["O", 0.8457, 0.0974, 0.4424], ["O", 0.6625, 0.6025, 0.2629], ["N", 0.0055, 0.6323, 0.3562], ["N", 0.898, 0.3764, 0.732], ["O", 0.1816, 0.2271, 0.4209], ["Ti", 0.0704, 0.8978, 0.509], ["N", 0.2557, 0.5476, 0.8554], ["B", 0.5463, 0.393, 0.8039], ["O", 0.8082, 0.78, 0.6814], ["O", 0.1545, 0.0693, 0.2461], ["O", 0.4836, 0.7033, 0.6305], ["B", 0.1436, 0.492, 0.863], ["B", 0.7129, 0.8194, 0.4266], ["B", 0.8604, 0.9774, 0.48], ["Ti", 0.2991, 0.7393, 0.3437], ["O", 0.2827, 0.7532, 0.7929], ["Ti", 0.7347, 0.432, 0.6636], ["B", 0.7495, 0.6758, 0.6884], ["O", 0.3193, 0.9152, 0.5873], ["O", 0.4472, 0.8393, 0.9998], ["O", 0.376, 0.8759, 0.3866], ["O", 0.0404, 0.5888, 0.1121], ["N", 0.1916, 0.2415, 0.0786], ["O", 0.3349, 0.0428, 0.1012], ["O", 0.7903, 0.7276, 0.4184], ["N", 0.9805, 0.1824, 0.1758], ["O", 0.415, 0.5892, 0.9821], ["N", 0.4471, 0.416, 0.8648], ["O", 0.6731, 0.8831, 0.9204], ["N", 0.58, 0.5067, 0.4398], ["O", 0.5715, 0.4552, 0.6973], ["Ti", 0.1233, 0.2383, 0.2422], ["Ti", 0.3896, 0.8158, 0.6913], ["N", 0.1117, 0.4127, 0.9548], ["Ti", 0.0217, 0.0076, 0.1438], ["Ti", 0.1209, 0.3585, 0.537], ["Ti", 0.749, 0.6905, 0.9374], ["O", 0.7249, 0.1224, 0.8837], ["O", 0.5371, 0.0573, 0.0418], ["Ti", 0.5647, 0.9704, 0.3692], ["Ti", 0.3036, 0.9815, 0.2639], ["O", 0.3564, 0.2079, 0.7304], ["O", 0.9037, 0.4324, 0.1556], ["O", 0.1056, 0.0154, 0.0125], ["O", 0.0448, 0.5301, 0.7991], ["O", 0.7487, 0.3483, 0.5377], ["O", 0.1771, 0.7689, 0.4465], ["O", 0.4877, 0.01, 0.5004], ["O", 0.1916, 0.719, 0.975], ["O", 0.7785, 0.2412, 0.3178], ["B", 0.4575, 0.0434, 0.1256], ["B", 0.9266, 0.2641, 0.6623], ["O", 0.5316, 0.1243, 0.8148], ["N", 0.3788, 0.6168, 0.4292], ["Ti", 0.1388, 0.7176, 0.1218], ["N", 0.7431, 0.585, 0.6007], ["B", 0.932, 0.2372, 0.0852], ["O", 0.6063, 0.8115, 0.3776], ["B", 0.1973, 0.115, 0.4624], ["B", 0.8943, 0.7857, 0.1044], ["Ti", 0.8243, 0.261, 0.8457], ["B", 0.171, 0.3076, 0.9748], ["N", 0.6457, 0.6708, 0.0623], ["N", 0.466, 0.0155, 0.2447], ["O", 0.2129, 0.2409, 0.874], ["O", 0.0159, 0.3434, 0.3468], ["O", 0.3668, 0.4748, 0.5821], ["B", 0.9897, 0.4704, 0.7082], ["Ti", 0.4875, 0.5626, 0.312], ["O", 0.9715, 0.2709, 0.552], ["Ti", 0.8076, 0.9687, 0.9392], ["B", 0.2443, 0.6757, 0.8726], ["O", 0.1983, 0.5057, 0.4663]]}, "structure_after_r2scan": {"lattice_angstrom": [[11.64, 0.188, 0.089], [0.188, 11.187, -0.208], [0.089, -0.208, 11.47]], "sites_fractional": [["B", 0.2537, 0.2481, 0.756], ["B", 0.3702, 0.9639, 0.4903], ["N", 0.015, 0.5085, 0.6081], ["B", 0.899, 0.0433, 0.7089], ["N", 0.8994, 0.9668, 0.6032], ["N", 0.1845, 0.312, 0.6788], ["N", 0.0014, 0.771, 0.6038], ["Ti", 0.9256, 0.7689, 0.3117], ["Ti", 0.0063, 0.4875, 0.2728], ["O", 0.7393, 0.9321, 0.469], ["Ti", 0.8699, 0.3145, 0.4248], ["N", 0.8893, 0.1708, 0.7248], ["B", 0.6323, 0.1879, 0.8434], ["N", 0.6487, 0.3115, 0.8229], ["N", 0.8175, 0.7319, 0.1815], ["O", 0.2369, 0.8312, 0.2138], ["B", 0.3719, 0.5114, 0.8856], ["Ti", 0.5317, 0.9466, 0.915], ["O", 0.8717, 0.8025, 0.9848], ["Ti", 0.2427, 0.0953, 0.9922], ["O", 0.1679, 0.4146, 0.2381], ["O", 0.2958, 0.0546, 0.4264], ["O", 0.3664, 0.0527, 0.88], ["O", 0.2311, 0.6101, 0.2248], ["Ti", 0.5063, 0.5424, 0.5692], ["Ti", 0.7239, 0.5675, 0.4091], ["N", 0.9067, 0.2918, 0.9841], ["O", 0.672, 0.0776, 0.3129], ["B", 0.2601, 0.4873, 0.2294], ["O", 0.8758, 0.0188, 0.0717], ["O", 0.3727, 0.4498, 0.2347], ["B", 0.3129, 0.518, 0.4903], ["B", 0.8963, 0.8348, 0.6318], ["O", 0.7199, 0.6366, 0.7856], ["O", 0.8485, 0.5621, 0.9593], ["B", 0.418, 0.1282, 0.806], ["O", 0.8484, 0.4714, 0.3665], ["N", 0.0019, 0.8256, 0.1567], ["Ti", 0.0652, 0.6335, 0.5202], ["Ti", 0.9695, 0.466, 0.9995], ["O", 0.1221, 0.0532, 0.533], ["O", 0.5018, 0.8904, 0.7661], ["O", 0.9053, 0.9796, 0.8111], ["B", 0.7099, 0.6709, 0.1675], ["N", 0.9461, 0.9165, 0.3959], ["B", 0.7593, 0.1403, 0.3519], ["O", 0.4445, 0.6898, 0.2186], ["Ti", 0.4831, 0.6995, 0.0628], ["O", 0.8369, 0.1108, 0.4396], ["O", 0.6645, 0.6028, 0.2537], ["N", 0.0084, 0.6321, 0.3602], ["N", 0.8918, 0.3888, 0.7403], ["O", 0.18, 0.2297, 0.4325], ["Ti", 0.0593, 0.9032, 0.5104], ["N", 0.254, 0.5536, 0.8481], ["B", 0.5443, 0.391, 0.7999], ["O", 0.7963, 0.788, 0.6703], ["O", 0.1547, 0.0665, 0.2466], ["O", 0.4677, 0.6913, 0.6276], ["B", 0.149, 0.4934, 0.8636], ["B", 0.7129, 0.8209, 0.4278], ["B", 0.853, 0.9867, 0.4767], ["Ti", 0.2895, 0.7338, 0.3469], ["O", 0.2805, 0.7669, 0.8027], ["Ti", 0.7349, 0.451, 0.6677], ["B", 0.746, 0.6796, 0.6771], ["O", 0.3247, 0.9182, 0.5928], ["O", 0.4547, 0.8418, 0.9984], ["O", 0.3688, 0.8673, 0.3897], ["O", 0.034, 0.5793, 0.1193], ["N", 0.1993, 0.2379, 0.0767], ["O", 0.34, 0.0433, 0.1093], ["O", 0.7933, 0.729, 0.4145], ["N", 0.9883, 0.19, 0.1691], ["O", 0.4154, 0.5968, 0.9679], ["N", 0.4413, 0.4129, 0.8545], ["O", 0.6826, 0.8805, 0.9138], ["N", 0.5791, 0.5003, 0.4239], ["O", 0.572, 0.4531, 0.6939], ["Ti", 0.1246, 0.2343, 0.24], ["Ti", 0.3886, 0.8169, 0.6963], ["N", 0.1264, 0.4113, 0.9516], ["Ti", 0.0221, 0.0148, 0.136], ["Ti", 0.1227, 0.3575, 0.5494], ["Ti", 0.7553, 0.6924, 0.9371], ["O", 0.727, 0.1252, 0.8896], ["O", 0.5386, 0.0566, 0.0464], ["Ti", 0.5686, 0.9724, 0.3712], ["Ti", 0.3041, 0.9742, 0.2651], ["O", 0.3606, 0.1955, 0.7287], ["O", 0.9248, 0.401, 0.1519], ["O", 0.113, 0.0089, 0.0091], ["O", 0.0382, 0.5326, 0.82], ["O", 0.7575, 0.3563, 0.5435], ["O", 0.1682, 0.7724, 0.4508], ["O", 0.482, 0.0119, 0.4972], ["O", 0.1806, 0.7206, 0.9769], ["O", 0.7801, 0.2518, 0.3118], ["B", 0.4614, 0.0349, 0.1296], ["B", 0.921, 0.2734, 0.6676], ["O", 0.538, 0.121, 0.8174], ["N", 0.3711, 0.605, 0.421], ["Ti", 0.1326, 0.7111, 0.1244], ["N", 0.7219, 0.5954, 0.5837], ["B", 0.9322, 0.2819, 0.1053], ["O", 0.6049, 0.8078, 0.389], ["B", 0.1956, 0.1155, 0.4684], ["B", 0.8943, 0.7865, 0.1028], ["Ti", 0.8198, 0.2709, 0.8548], ["B", 0.1803, 0.3013, 0.9736], ["N", 0.6472, 0.6759, 0.0577], ["N", 0.4689, 0.9921, 0.2437], ["O", 0.2164, 0.2263, 0.8732], ["O", 0.017, 0.3417, 0.3534], ["O", 0.3763, 0.4521, 0.5642], ["B", 0.9839, 0.4789, 0.723], ["Ti", 0.4814, 0.5524, 0.3017], ["O", 0.9727, 0.2767, 0.5597], ["Ti", 0.812, 0.9736, 0.9367], ["B", 0.24, 0.6839, 0.8735], ["O", 0.1962, 0.5067, 0.4849]]}, "run_times": ["r²SCAN and HSE06 on the channel's crystal in our DFT code (8 atoms): 227 s on 16 vCPUs (AMD EPYC).", "melt, quench and vibrations of the glass with PET-MAD, 6 runs (121 atoms): 1,497 to 3,290 s each on 4 vCPUs (AMD EPYC, Intel Xeon).", "r²SCAN relaxation of the glass in our DFT code, 6 runs (121 atoms): 333 to 640 s each on 16 vCPUs (AMD EPYC, Intel Xeon).", "levels of the glass in our DFT code, once with HSE06 and twice with dielectric-dependent PBE0, 6 runs (121 atoms): 340 to 1,457 s each on 16 vCPUs (AMD EPYC, Intel Xeon).", "melt and quench of the insulator on the channel with PET-MAD, 10 runs (248 atoms): 728 to 1,962 s each on 16 vCPUs (AMD EPYC, Intel Xeon).", "r²SCAN relaxation of the stack in our DFT code, 10 runs (248 atoms): 238 to 634 s each on 16 vCPUs (AMD EPYC, Intel Xeon)."]}